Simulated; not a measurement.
{"material": "amorphous Si₀.₆In₀.₄O₁.₈ on 4H-SiC", "family": "amorphous insulators on GaN and silicon carbide", "design": {"channel": "4H-SiC", "host": "Si", "guest": "In", "share": 0.4, "nitrogen": 0}, "what": "one periodic stack of amorphous Si₀.₆In₀.₄O₁.₈ and 4H-SiC(0001), with two interfaces", "formula": "In16C120H24O84Si144", "method": "Quenched from the melt with the learned potential PET-MAD, and partly relaxed in r²SCAN with the channel's inner planes held. The barriers use this stack's line-up, HSE06 edges for the channel, and dielectric-dependent PBE0 edges for the vibrating glass. The channel is two mirrored halves, whose backs are capped with hydrogen and face each other across a gap.", "check_against_measurements": {"summary": "Barriers for holes were compared with 18 photoemission values from three groups, mostly of simple oxides on GaN. A change of insulator within one group's values was 0.63 eV off, against 1.03 eV for predicting no change, but among the metal oxides alone it was hardly better than predicting no change. Barriers for electrons failed the same check (1.6 eV off, no better than no change), and oxynitrides, the interface's own dipole and the other properties are unchecked.", "properties": {"barrier for holes": {"bar": "missed, with an error in a change of 0.63 eV, where 0.5 was allowed and predicting no change gives 1.03", "least_change_taken_as_resolved": "0.65 eV"}}, "failed": {"barrier for electrons": "an error in a change of 1.63 eV, against a bar of 0.50 and 1.60 for predicting no change"}}, "known_limit": "Against 12 measured cases on GaN and SiC, ten of this method's conduction edges were within about 0.8 eV, as often high as low. MgO's was about 3 eV too low, and that of an oxide of Al and Ti 1.5 eV too high. So a change in the barrier for electrons between insulators was no better than predicting none.", "caveats": ["By our own rule, a cell is partly crystallised if its cations' strongest Bragg peak is over half a perfect crystal's. Glassy ones have 0.15 to 0.4 of it, and some lie between.", "The hybrid's gaps of these glasses can miss those of real films by about 2 eV either way. Silica's is 9.9 eV against a measured 8.9 (Afanas'ev and Stesmans, 2000), and MgO's barriers on GaN are 2.3 eV for holes and 0.1 for electrons, against a measured 1.2 and 2.8 (Supardan and colleagues, 2019)."], "against_photoemission": "This very pair wasn't compared. In the check's SiO₂ on 4H-SiC, the insulator's conduction edge over the channel's valence edge is 0.13 eV above one group's measured value, and the barrier for holes is 0.88 eV above one group's measured value. This design may miss by another amount.", "quench_ps": 13.8, "partly_crystallised": false, "strongest_bragg_peak_of_the_cations": 0.24, "barriers_ev": {"electrons": -0.522, "holes": 3.141}, "r2scan_gap_at_one_k_point_ev": 1.724, "largest_force_left_ev_angstrom": 0.11, "structure_from_learned_potential": {"lattice_angstrom": [[9.228, 5.328, 0.0], [-9.228, 5.328, 0.0], [0.0, 0.0, 45.735]], "sites_fractional": [["Si", 0.0037, 0.5055, 0.5989], ["Si", 0.1665, 0.8395, 0.5979], ["Si", 0.9984, 0.0003, 0.6004], ["Si", 0.1614, 0.3307, 0.5977], ["Si", 0.3296, 0.6685, 0.5982], ["Si", 0.3347, 0.1694, 0.5985], ["Si", 0.4953, 0.4991, 0.6017], ["Si", 0.6644, 0.8312, 0.5995], ["Si", 0.4956, 0.0014, 0.5995], ["Si", 0.6716, 0.3401, 0.6018], ["Si", 0.8357, 0.6684, 0.6002], ["Si", 0.8282, 0.1646, 0.5988], ["C", 0.1662, 0.672, 0.5844], ["C", 0.3333, 0.003, 0.5842], ["C", 0.166, 0.166, 0.5854], ["C", 0.3303, 0.5002, 0.5858], ["C", 0.4992, 0.8354, 0.5861], ["C", 0.5024, 0.3365, 0.5868], ["C", 0.6647, 0.6647, 0.5866], ["C", 0.8315, 0.9994, 0.5858], ["C", 0.6633, 0.1687, 0.5865], ["C", 0.835, 0.5018, 0.586], ["C", 0.9989, 0.8357, 0.5853], ["C", 0.9957, 0.3333, 0.5853], ["Si", 0.1663, 0.6677, 0.5437], ["Si", 0.3334, 0.0005, 0.5436], ["Si", 0.1665, 0.166, 0.5442], ["Si", 0.3332, 0.5, 0.5444], ["Si", 0.5001, 0.834, 0.5444], ["Si", 0.501, 0.3343, 0.5449], ["Si", 0.6662, 0.6659, 0.545], ["Si", 0.8331, 0.9996, 0.5445], ["Si", 0.6657, 0.1674, 0.5447], ["Si", 0.8333, 0.5001, 0.5446], ["Si", 0.9996, 0.8337, 0.5443], ["Si", 0.9989, 0.3333, 0.5441], ["C", 0.1667, 0.5, 0.5305], ["C", 0.3333, 0.8333, 0.5305], ["C", 0.1667, 1.0, 0.5305], ["C", 0.3333, 0.3333, 0.5305], ["C", 0.5, 0.6667, 0.5305], ["C", 0.5, 0.1667, 0.5305], ["C", 0.6667, 0.5, 0.5305], ["C", 0.8333, 0.8333, 0.5305], ["C", 0.6667, 1.0, 0.5305], ["C", 0.8333, 0.3333, 0.5305], ["C", 0.0, 0.6667, 0.5305], ["C", 0.0, 0.1667, 0.5305], ["Si", 0.1667, 0.5, 0.4891], ["Si", 0.3333, 0.8333, 0.4891], ["Si", 0.1667, 1.0, 0.4891], ["Si", 0.3333, 0.3333, 0.4891], ["Si", 0.5, 0.6667, 0.4891], ["Si", 0.5, 0.1667, 0.4891], ["Si", 0.6667, 0.5, 0.4891], ["Si", 0.8333, 0.8333, 0.4891], ["Si", 0.6667, 1.0, 0.4891], ["Si", 0.8333, 0.3333, 0.4891], ["Si", 0.0, 0.6667, 0.4891], ["Si", 0.0, 0.1667, 0.4891], ["C", 0.1667, 0.6667, 0.4753], ["C", 0.3333, 0.0, 0.4753], ["C", 0.1667, 0.1667, 0.4753], ["C", 0.3333, 0.5, 0.4753], ["C", 0.5, 0.8333, 0.4753], ["C", 0.5, 0.3333, 0.4753], ["C", 0.6667, 0.6667, 0.4753], ["C", 0.8333, 0.0, 0.4753], ["C", 0.6667, 0.1667, 0.4753], ["C", 0.8333, 0.5, 0.4753], ["C", 0.0, 0.8333, 0.4753], ["C", 0.0, 0.3333, 0.4753], ["Si", 0.1667, 0.6667, 0.434], ["Si", 0.3333, 0.0, 0.434], ["Si", 0.1667, 0.1667, 0.434], ["Si", 0.3333, 0.5, 0.434], ["Si", 0.5, 0.8333, 0.434], ["Si", 0.5, 0.3333, 0.434], ["Si", 0.6667, 0.6667, 0.434], ["Si", 0.8333, 0.0, 0.434], ["Si", 0.6667, 0.1667, 0.434], ["Si", 0.8333, 0.5, 0.434], ["Si", 0.0, 0.8333, 0.434], ["Si", 0.0, 0.3333, 0.434], ["C", 1.0, 0.5, 0.4204], ["C", 0.1667, 0.8333, 0.4204], ["C", 0.0, 0.0, 0.4204], ["C", 0.1667, 0.3333, 0.4204], ["C", 0.3333, 0.6667, 0.4204], ["C", 0.3333, 0.1667, 0.4204], ["C", 0.5, 0.5, 0.4204], ["C", 0.6667, 0.8333, 0.4204], ["C", 0.5, 1.0, 0.4204], ["C", 0.6667, 0.3333, 0.4204], ["C", 0.8333, 0.6667, 0.4204], ["C", 0.8333, 0.1667, 0.4204], ["Si", 1.0, 0.5, 0.379], ["Si", 0.1667, 0.8333, 0.379], ["Si", 0.0, 0.0, 0.379], ["Si", 0.1667, 0.3333, 0.379], ["Si", 0.3333, 0.6667, 0.379], ["Si", 0.3333, 0.1667, 0.379], ["Si", 0.5, 0.5, 0.379], ["Si", 0.6667, 0.8333, 0.379], ["Si", 0.5, 1.0, 0.379], ["Si", 0.6667, 0.3333, 0.379], ["Si", 0.8333, 0.6667, 0.379], ["Si", 0.8333, 0.1667, 0.379], ["C", 0.1667, 0.6667, 0.3652], ["C", 0.3333, 0.0, 0.3652], ["C", 0.1667, 0.1667, 0.3652], ["C", 0.3333, 0.5, 0.3652], ["C", 0.5, 0.8333, 0.3652], ["C", 0.5, 0.3333, 0.3652], ["C", 0.6667, 0.6667, 0.3652], ["C", 0.8333, 0.0, 0.3652], ["C", 0.6667, 0.1667, 0.3652], ["C", 0.8333, 0.5, 0.3652], ["C", 0.0, 0.8333, 0.3652], ["C", 0.0, 0.3333, 0.3652], ["H", 0.1667, 0.6667, 0.3418], ["H", 0.3333, 0.0, 0.3418], ["H", 0.1667, 0.1667, 0.3418], ["H", 0.3333, 0.5, 0.3418], ["H", 0.5, 0.8333, 0.3418], ["H", 0.5, 0.3333, 0.3418], ["H", 0.6667, 0.6667, 0.3418], ["H", 0.8333, 0.0, 0.3418], ["H", 0.6667, 0.1667, 0.3418], ["H", 0.8333, 0.5, 0.3418], ["H", 0.0, 0.8333, 0.3418], ["H", 0.0, 0.3333, 0.3418], ["Si", 0.997, 0.502, 0.9992], ["Si", 0.1689, 0.8343, 0.0001], ["Si", 0.9982, 0.0027, 0.0006], ["Si", 0.1687, 0.3373, 0.9992], ["Si", 0.3335, 0.6688, 0.9988], ["Si", 0.3307, 0.1616, 0.9985], ["Si", 0.5007, 0.502, 0.999], ["Si", 0.6658, 0.8355, 0.9989], ["Si", 0.5054, 0.0058, 0.0005], ["Si", 0.6684, 0.3348, 0.0031], ["Si", 0.8326, 0.6684, 0.999], ["Si", 0.8337, 0.1679, 0.0016], ["C", 0.1656, 0.6669, 0.0133], ["C", 0.335, 0.0004, 0.0136], ["C", 0.1685, 0.1691, 0.013], ["C", 0.3345, 0.5025, 0.0132], ["C", 0.5001, 0.8358, 0.0131], ["C", 0.4969, 0.3315, 0.0127], ["C", 0.6663, 0.669, 0.0132], ["C", 0.8319, 0.0004, 0.0142], ["C", 0.6684, 0.1685, 0.016], ["C", 0.8334, 0.503, 0.0145], ["C", 0.0016, 0.8357, 0.013], ["C", 0.0014, 0.3362, 0.0132], ["Si", 0.1664, 0.6666, 0.0547], ["Si", 0.3337, 0.0001, 0.055], ["Si", 0.1674, 0.1674, 0.0547], ["Si", 0.3337, 0.5006, 0.0546], ["Si", 0.5, 0.8336, 0.0546], ["Si", 0.4986, 0.3328, 0.0547], ["Si", 0.6664, 0.6672, 0.0545], ["Si", 0.8327, 0.9996, 0.0552], ["Si", 0.6669, 0.1666, 0.0561], ["Si", 0.8338, 0.5009, 0.0553], ["Si", 0.0002, 0.8335, 0.0547], ["Si", 0.0006, 0.3342, 0.0548], ["C", 0.1667, 0.5, 0.0687], ["C", 0.3333, 0.8333, 0.0687], ["C", 0.1667, 1.0, 0.0687], ["C", 0.3333, 0.3333, 0.0687], ["C", 0.5, 0.6667, 0.0687], ["C", 0.5, 0.1667, 0.0687], ["C", 0.6667, 0.5, 0.0687], ["C", 0.8333, 0.8333, 0.0687], ["C", 0.6667, 1.0, 0.0687], ["C", 0.8333, 0.3333, 0.0687], ["C", 0.0, 0.6667, 0.0687], ["C", 0.0, 0.1667, 0.0687], ["Si", 0.1667, 0.5, 0.1101], ["Si", 0.3333, 0.8333, 0.1101], ["Si", 0.1667, 1.0, 0.1101], ["Si", 0.3333, 0.3333, 0.1101], ["Si", 0.5, 0.6667, 0.1101], ["Si", 0.5, 0.1667, 0.1101], ["Si", 0.6667, 0.5, 0.1101], ["Si", 0.8333, 0.8333, 0.1101], ["Si", 0.6667, 1.0, 0.1101], ["Si", 0.8333, 0.3333, 0.1101], ["Si", 0.0, 0.6667, 0.1101], ["Si", 0.0, 0.1667, 0.1101], ["C", 0.1667, 0.6667, 0.1239], ["C", 0.3333, 0.0, 0.1239], ["C", 0.1667, 0.1667, 0.1239], ["C", 0.3333, 0.5, 0.1239], ["C", 0.5, 0.8333, 0.1239], ["C", 0.5, 0.3333, 0.1239], ["C", 0.6667, 0.6667, 0.1239], ["C", 0.8333, 0.0, 0.1239], ["C", 0.6667, 0.1667, 0.1239], ["C", 0.8333, 0.5, 0.1239], ["C", 0.0, 0.8333, 0.1239], ["C", 0.0, 0.3333, 0.1239], ["Si", 0.1667, 0.6667, 0.1652], ["Si", 0.3333, 0.0, 0.1652], ["Si", 0.1667, 0.1667, 0.1652], ["Si", 0.3333, 0.5, 0.1652], ["Si", 0.5, 0.8333, 0.1652], ["Si", 0.5, 0.3333, 0.1652], ["Si", 0.6667, 0.6667, 0.1652], ["Si", 0.8333, 0.0, 0.1652], ["Si", 0.6667, 0.1667, 0.1652], ["Si", 0.8333, 0.5, 0.1652], ["Si", 0.0, 0.8333, 0.1652], ["Si", 0.0, 0.3333, 0.1652], ["C", 1.0, 0.5, 0.1788], ["C", 0.1667, 0.8333, 0.1788], ["C", 0.0, 0.0, 0.1788], ["C", 0.1667, 0.3333, 0.1788], ["C", 0.3333, 0.6667, 0.1788], ["C", 0.3333, 0.1667, 0.1788], ["C", 0.5, 0.5, 0.1788], ["C", 0.6667, 0.8333, 0.1788], ["C", 0.5, 1.0, 0.1788], ["C", 0.6667, 0.3333, 0.1788], ["C", 0.8333, 0.6667, 0.1788], ["C", 0.8333, 0.1667, 0.1788], ["Si", 1.0, 0.5, 0.2202], ["Si", 0.1667, 0.8333, 0.2202], ["Si", 0.0, 0.0, 0.2202], ["Si", 0.1667, 0.3333, 0.2202], ["Si", 0.3333, 0.6667, 0.2202], ["Si", 0.3333, 0.1667, 0.2202], ["Si", 0.5, 0.5, 0.2202], ["Si", 0.6667, 0.8333, 0.2202], ["Si", 0.5, 1.0, 0.2202], ["Si", 0.6667, 0.3333, 0.2202], ["Si", 0.8333, 0.6667, 0.2202], ["Si", 0.8333, 0.1667, 0.2202], ["C", 0.1667, 0.6667, 0.234], ["C", 0.3333, 0.0, 0.234], ["C", 0.1667, 0.1667, 0.234], ["C", 0.3333, 0.5, 0.234], ["C", 0.5, 0.8333, 0.234], ["C", 0.5, 0.3333, 0.234], ["C", 0.6667, 0.6667, 0.234], ["C", 0.8333, 0.0, 0.234], ["C", 0.6667, 0.1667, 0.234], ["C", 0.8333, 0.5, 0.234], ["C", 0.0, 0.8333, 0.234], ["C", 0.0, 0.3333, 0.234], ["H", 0.1667, 0.6667, 0.2574], ["H", 0.3333, 0.0, 0.2574], ["H", 0.1667, 0.1667, 0.2574], ["H", 0.3333, 0.5, 0.2574], ["H", 0.5, 0.8333, 0.2574], ["H", 0.5, 0.3333, 0.2574], ["H", 0.6667, 0.6667, 0.2574], ["H", 0.8333, 0.0, 0.2574], ["H", 0.6667, 0.1667, 0.2574], ["H", 0.8333, 0.5, 0.2574], ["H", 0.0, 0.8333, 0.2574], ["H", 0.0, 0.3333, 0.2574], ["O", 0.5231, 0.4409, 0.8184], ["O", 0.6641, 0.8454, 0.9636], ["O", 0.2741, 0.664, 0.7406], ["O", 0.3144, 0.6715, 0.6334], ["Si", 0.6154, 0.7974, 0.7786], ["O", 0.9911, 0.5435, 0.8595], ["Si", 0.9949, 0.86, 0.7328], ["In", 0.0637, 0.5352, 0.7126], ["O", 0.9962, 0.8995, 0.817], ["O", 0.6216, 0.4625, 0.9151], ["O", 0.5311, 0.0409, 0.9648], ["O", 0.6144, 0.4094, 0.6894], ["O", 0.8332, 0.8998, 0.9182], ["O", 0.6245, 0.2566, 0.8595], ["Si", 0.1761, 0.6073, 0.6552], ["O", 0.3423, 0.3946, 0.9172], ["Si", 0.116, 0.3046, 0.667], ["Si", 0.7307, 0.3768, 0.673], ["O", 0.8109, 0.1535, 0.6342], ["O", 0.7087, 0.9741, 0.6822], ["O", 0.3454, 0.9704, 0.9162], ["O", 0.2133, 0.921, 0.7859], ["O", 0.3457, 0.551, 0.8432], ["In", 0.8101, 0.3776, 0.8357], ["Si", 0.8258, 0.1293, 0.7855], ["O", 0.7932, 0.2637, 0.7945], ["O", 0.7201, 0.2458, 0.9199], ["Si", 0.8805, 0.8446, 0.8439], ["In", 0.4225, 0.3846, 0.6755], ["Si", 0.6685, 0.5864, 0.8114], ["O", 0.4614, 0.7365, 0.7957], ["O", 0.0146, 0.9681, 0.7608], ["O", 0.3181, 0.0212, 0.6831], ["Si", 0.3044, 0.0104, 0.7189], ["O", 0.3401, 0.1561, 0.6348], ["O", 0.679, 0.3233, 0.9672], ["Si", 0.784, 0.1346, 0.6687], ["O", 0.9989, 0.6436, 0.9111], ["O", 0.6585, 0.8252, 0.635], ["In", 0.4248, 0.2013, 0.7735], ["Si", 0.9573, 0.1597, 0.8442], ["O", 0.8157, 0.1677, 0.9658], ["O", 0.1713, 0.4732, 0.6748], ["O", 0.1475, 0.861, 0.7275], ["O", 0.9896, 0.5096, 0.9635], ["O", 0.7072, 0.9587, 0.7927], ["O", 0.1402, 0.3089, 0.6327], ["O", 0.1699, 0.3422, 0.9636], ["In", 0.0118, 0.1463, 0.7248], ["O", 0.4947, 0.1419, 0.8097], ["O", 0.3327, 0.6709, 0.9637], ["O", 0.4339, 0.9923, 0.7325], ["O", 0.7118, 0.7281, 0.6839], ["Si", 0.324, 0.5965, 0.8102], ["O", 0.2973, 0.7221, 0.8943], ["In", 0.1751, 0.5133, 0.8698], ["O", 0.4406, 0.4943, 0.716], ["Si", 0.3183, 0.88, 0.8855], ["Si", 0.4661, 0.1464, 0.844], ["O", 0.4478, 0.9932, 0.863], ["O", 0.4793, 0.4924, 0.6367], ["O", 0.1086, 0.9639, 0.9221], ["Si", 0.1115, 0.9901, 0.7915], ["O", 0.6012, 0.7939, 0.7435], ["O", 0.1737, 0.7051, 0.6813], ["O", 0.1874, 0.8437, 0.9633], ["Si", 0.6266, 0.8053, 0.6699], ["O", 0.8308, 0.6666, 0.9642], ["O", 0.0315, 0.5225, 0.6341], ["O", 0.338, 0.1723, 0.8537], ["O", 0.6907, 0.3573, 0.6374], ["O", 0.5008, 0.4962, 0.9639], ["O", 0.8834, 0.487, 0.6871], ["O", 0.9824, 0.9518, 0.7052], ["O", 0.8984, 0.9958, 0.8567], ["O", 0.3145, 0.1298, 0.9622], ["O", 0.9024, 0.7453, 0.8679], ["O", 0.1902, 0.6259, 0.8108], ["O", 0.4698, 0.001, 0.6356], ["In", 0.1745, 0.7243, 0.7734], ["O", 0.7009, 0.2129, 0.6812], ["In", 0.4572, 0.8256, 0.719], ["O", 0.9564, 0.1589, 0.8085], ["O", 0.9523, 0.2075, 0.681], ["In", 0.9194, 0.8312, 0.6642], ["In", 0.7943, 0.4296, 0.7682], ["O", 0.8456, 0.2107, 0.8563], ["Si", 0.681, 0.1804, 0.9521], ["O", 0.9966, 0.5489, 0.7547], ["In", 0.3077, 0.3234, 0.8311], ["Si", 0.9907, 0.0111, 0.9305], ["Si", 0.3287, 0.0072, 0.6486], ["In", 0.6537, 0.5844, 0.7246], ["O", 0.8508, 0.668, 0.6351], ["O", 0.1172, 0.2882, 0.854], ["O", 0.5592, 0.6717, 0.9183], ["Si", 0.1773, 0.3365, 0.9283], ["O", 0.1839, 0.8675, 0.6342], ["O", 0.7952, 0.5368, 0.8089], ["O", 0.664, 0.6712, 0.7813], ["O", 0.1271, 0.444, 0.9132], ["O", 0.9963, 0.0009, 0.6358], ["O", 0.3084, 0.1486, 0.7341], ["Si", 0.2452, 0.9858, 0.9411], ["In", 0.2997, 0.4802, 0.7468], ["Si", 0.013, 0.6918, 0.8768], ["O", 0.1006, 0.3637, 0.7297], ["O", 0.6, 0.3889, 0.7545], ["Si", 0.6638, 0.8384, 0.9278], ["O", 0.1675, 0.8338, 0.8689], ["O", 0.9913, 0.0139, 0.9657], ["Si", 0.5102, 0.5064, 0.9281], ["O", 0.2928, 0.4537, 0.791], ["O", 0.0572, 0.1746, 0.918], ["O", 0.2074, 0.2463, 0.6841], ["O", 0.6131, 0.9408, 0.9122], ["O", 0.8651, 0.6988, 0.7357], ["In", 0.1724, 0.6397, 0.9358], ["O", 0.8539, 0.1365, 0.7513], ["In", 0.8073, 0.5065, 0.9357], ["O", 0.2238, 0.1631, 0.7953], ["O", 0.7184, 0.7257, 0.8334], ["O", 0.4649, 0.7352, 0.6811], ["In", 0.669, 0.1087, 0.8849]]}, "structure_after_r2scan": {"lattice_angstrom": [[9.228, 5.328, 0.0], [-9.228, 5.328, 0.0], [0.0, 0.0, 45.735]], "sites_fractional": [["Si", 0.0035, 0.5032, 0.5986], ["Si", 0.1661, 0.8375, 0.5976], ["Si", 0.9981, 0.9987, 0.6002], ["Si", 0.1623, 0.3295, 0.5974], ["Si", 0.3298, 0.667, 0.5982], ["Si", 0.3351, 0.1685, 0.5982], ["Si", 0.4969, 0.4987, 0.6009], ["Si", 0.6634, 0.8291, 0.5996], ["Si", 0.4963, 0.9998, 0.5991], ["Si", 0.6733, 0.3373, 0.6011], ["Si", 0.8361, 0.6669, 0.6002], ["Si", 0.829, 0.162, 0.5987], ["C", 0.1663, 0.6703, 0.5845], ["C", 0.3334, 0.0019, 0.5842], ["C", 0.1665, 0.1649, 0.5854], ["C", 0.3308, 0.4993, 0.5857], ["C", 0.4991, 0.8338, 0.5861], ["C", 0.5033, 0.3351, 0.5869], ["C", 0.6656, 0.6643, 0.5865], ["C", 0.8308, 0.9971, 0.5858], ["C", 0.6645, 0.1666, 0.5864], ["C", 0.8354, 0.5006, 0.5859], ["C", 0.9991, 0.8343, 0.5853], ["C", 0.9961, 0.3315, 0.5854], ["Si", 0.1662, 0.6674, 0.5437], ["Si", 0.3334, 0.0003, 0.5435], ["Si", 0.1665, 0.1657, 0.5441], ["Si", 0.3332, 0.4999, 0.5443], ["Si", 0.5, 0.8336, 0.5444], ["Si", 0.5012, 0.334, 0.5448], ["Si", 0.6665, 0.666, 0.5449], ["Si", 0.8329, 0.999, 0.5444], ["Si", 0.6659, 0.1668, 0.5445], ["Si", 0.8335, 0.5, 0.5445], ["Si", 0.9995, 0.8334, 0.5442], ["Si", 0.9988, 0.3329, 0.5441], ["C", 0.1667, 0.5, 0.5305], ["C", 0.3333, 0.8333, 0.5305], ["C", 0.1667, 1.0, 0.5305], ["C", 0.3333, 0.3333, 0.5305], ["C", 0.5, 0.6667, 0.5305], ["C", 0.5, 0.1667, 0.5305], ["C", 0.6667, 0.5, 0.5305], ["C", 0.8333, 0.8333, 0.5305], ["C", 0.6667, 1.0, 0.5305], ["C", 0.8333, 0.3333, 0.5305], ["C", 0.0, 0.6667, 0.5305], ["C", 0.0, 0.1667, 0.5305], ["Si", 0.1667, 0.5, 0.4891], ["Si", 0.3333, 0.8333, 0.4891], ["Si", 0.1667, 1.0, 0.4891], ["Si", 0.3333, 0.3333, 0.4891], ["Si", 0.5, 0.6667, 0.4891], ["Si", 0.5, 0.1667, 0.4891], ["Si", 0.6667, 0.5, 0.4891], ["Si", 0.8333, 0.8333, 0.4891], ["Si", 0.6667, 1.0, 0.4891], ["Si", 0.8333, 0.3333, 0.4891], ["Si", 0.0, 0.6667, 0.4891], ["Si", 0.0, 0.1667, 0.4891], ["C", 0.1667, 0.6667, 0.4753], ["C", 0.3333, 0.0, 0.4753], ["C", 0.1667, 0.1667, 0.4753], ["C", 0.3333, 0.5, 0.4753], ["C", 0.5, 0.8333, 0.4753], ["C", 0.5, 0.3333, 0.4753], ["C", 0.6667, 0.6667, 0.4753], ["C", 0.8333, 0.0, 0.4753], ["C", 0.6667, 0.1667, 0.4753], ["C", 0.8333, 0.5, 0.4753], ["C", 0.0, 0.8333, 0.4753], ["C", 0.0, 0.3333, 0.4753], ["Si", 0.1667, 0.6667, 0.434], ["Si", 0.3333, 0.0, 0.434], ["Si", 0.1667, 0.1667, 0.434], ["Si", 0.3333, 0.5, 0.434], ["Si", 0.5, 0.8333, 0.434], ["Si", 0.5, 0.3333, 0.434], ["Si", 0.6667, 0.6667, 0.434], ["Si", 0.8333, 0.0, 0.434], ["Si", 0.6667, 0.1667, 0.434], ["Si", 0.8333, 0.5, 0.434], ["Si", 0.0, 0.8333, 0.434], ["Si", 0.0, 0.3333, 0.434], ["C", 1.0, 0.5, 0.4204], ["C", 0.1667, 0.8333, 0.4204], ["C", 0.0, 0.0, 0.4204], ["C", 0.1667, 0.3333, 0.4204], ["C", 0.3333, 0.6667, 0.4204], ["C", 0.3333, 0.1667, 0.4204], ["C", 0.5, 0.5, 0.4204], ["C", 0.6667, 0.8333, 0.4204], ["C", 0.5, 1.0, 0.4204], ["C", 0.6667, 0.3333, 0.4204], ["C", 0.8333, 0.6667, 0.4204], ["C", 0.8333, 0.1667, 0.4204], ["Si", 1.0, 0.5, 0.379], ["Si", 0.1667, 0.8333, 0.379], ["Si", 0.0, 0.0, 0.379], ["Si", 0.1667, 0.3333, 0.379], ["Si", 0.3333, 0.6667, 0.379], ["Si", 0.3333, 0.1667, 0.379], ["Si", 0.5, 0.5, 0.379], ["Si", 0.6667, 0.8333, 0.379], ["Si", 0.5, 1.0, 0.379], ["Si", 0.6667, 0.3333, 0.379], ["Si", 0.8333, 0.6667, 0.379], ["Si", 0.8333, 0.1667, 0.379], ["C", 0.1667, 0.6667, 0.3652], ["C", 0.3333, 0.0, 0.3652], ["C", 0.1667, 0.1667, 0.3652], ["C", 0.3333, 0.5, 0.3652], ["C", 0.5, 0.8333, 0.3652], ["C", 0.5, 0.3333, 0.3652], ["C", 0.6667, 0.6667, 0.3652], ["C", 0.8333, 0.0, 0.3652], ["C", 0.6667, 0.1667, 0.3652], ["C", 0.8333, 0.5, 0.3652], ["C", 0.0, 0.8333, 0.3652], ["C", 0.0, 0.3333, 0.3652], ["H", 0.1667, 0.6667, 0.3418], ["H", 0.3333, 0.0, 0.3418], ["H", 0.1667, 0.1667, 0.3418], ["H", 0.3333, 0.5, 0.3418], ["H", 0.5, 0.8333, 0.3418], ["H", 0.5, 0.3333, 0.3418], ["H", 0.6667, 0.6667, 0.3418], ["H", 0.8333, 0.0, 0.3418], ["H", 0.6667, 0.1667, 0.3418], ["H", 0.8333, 0.5, 0.3418], ["H", 0.0, 0.8333, 0.3418], ["H", 0.0, 0.3333, 0.3418], ["Si", 0.9973, 0.4997, 0.9995], ["Si", 0.1692, 0.8322, 0.0003], ["Si", 0.9984, 0.0005, 0.0008], ["Si", 0.1689, 0.3346, 0.9995], ["Si", 0.3344, 0.6665, 0.9991], ["Si", 0.3306, 0.1592, 0.9986], ["Si", 0.5009, 0.4995, 0.9993], ["Si", 0.6661, 0.8332, 0.999], ["Si", 0.5051, 0.0034, 0.0007], ["Si", 0.6682, 0.3327, 0.003], ["Si", 0.8329, 0.6668, 0.9991], ["Si", 0.8338, 0.1659, 0.0016], ["C", 0.1661, 0.6652, 0.0132], ["C", 0.3351, 0.9985, 0.0136], ["C", 0.1685, 0.167, 0.0129], ["C", 0.3348, 0.5002, 0.0133], ["C", 0.5006, 0.8341, 0.013], ["C", 0.4971, 0.3295, 0.0126], ["C", 0.6664, 0.667, 0.0131], ["C", 0.8322, 0.9986, 0.0141], ["C", 0.6684, 0.1668, 0.0159], ["C", 0.8333, 0.501, 0.0143], ["C", 0.002, 0.8341, 0.013], ["C", 0.0017, 0.3341, 0.0131], ["Si", 0.1664, 0.6662, 0.0547], ["Si", 0.3337, 0.9998, 0.055], ["Si", 0.1675, 0.167, 0.0547], ["Si", 0.3337, 0.5002, 0.0546], ["Si", 0.5001, 0.8333, 0.0546], ["Si", 0.4986, 0.3322, 0.0547], ["Si", 0.6664, 0.6669, 0.0545], ["Si", 0.8326, 0.9993, 0.0552], ["Si", 0.6669, 0.1663, 0.056], ["Si", 0.8337, 0.5006, 0.0552], ["Si", 0.0002, 0.8332, 0.0547], ["Si", 0.0005, 0.3338, 0.0548], ["C", 0.1667, 0.5, 0.0687], ["C", 0.3333, 0.8333, 0.0687], ["C", 0.1667, 1.0, 0.0687], ["C", 0.3333, 0.3333, 0.0687], ["C", 0.5, 0.6667, 0.0687], ["C", 0.5, 0.1667, 0.0687], ["C", 0.6667, 0.5, 0.0687], ["C", 0.8333, 0.8333, 0.0687], ["C", 0.6667, 1.0, 0.0687], ["C", 0.8333, 0.3333, 0.0687], ["C", 0.0, 0.6667, 0.0687], ["C", 0.0, 0.1667, 0.0687], ["Si", 0.1667, 0.5, 0.1101], ["Si", 0.3333, 0.8333, 0.1101], ["Si", 0.1667, 1.0, 0.1101], ["Si", 0.3333, 0.3333, 0.1101], ["Si", 0.5, 0.6667, 0.1101], ["Si", 0.5, 0.1667, 0.1101], ["Si", 0.6667, 0.5, 0.1101], ["Si", 0.8333, 0.8333, 0.1101], ["Si", 0.6667, 1.0, 0.1101], ["Si", 0.8333, 0.3333, 0.1101], ["Si", 0.0, 0.6667, 0.1101], ["Si", 0.0, 0.1667, 0.1101], ["C", 0.1667, 0.6667, 0.1239], ["C", 0.3333, 0.0, 0.1239], ["C", 0.1667, 0.1667, 0.1239], ["C", 0.3333, 0.5, 0.1239], ["C", 0.5, 0.8333, 0.1239], ["C", 0.5, 0.3333, 0.1239], ["C", 0.6667, 0.6667, 0.1239], ["C", 0.8333, 0.0, 0.1239], ["C", 0.6667, 0.1667, 0.1239], ["C", 0.8333, 0.5, 0.1239], ["C", 0.0, 0.8333, 0.1239], ["C", 0.0, 0.3333, 0.1239], ["Si", 0.1667, 0.6667, 0.1652], ["Si", 0.3333, 0.0, 0.1652], ["Si", 0.1667, 0.1667, 0.1652], ["Si", 0.3333, 0.5, 0.1652], ["Si", 0.5, 0.8333, 0.1652], ["Si", 0.5, 0.3333, 0.1652], ["Si", 0.6667, 0.6667, 0.1652], ["Si", 0.8333, 0.0, 0.1652], ["Si", 0.6667, 0.1667, 0.1652], ["Si", 0.8333, 0.5, 0.1652], ["Si", 0.0, 0.8333, 0.1652], ["Si", 0.0, 0.3333, 0.1652], ["C", 1.0, 0.5, 0.1788], ["C", 0.1667, 0.8333, 0.1788], ["C", 0.0, 0.0, 0.1788], ["C", 0.1667, 0.3333, 0.1788], ["C", 0.3333, 0.6667, 0.1788], ["C", 0.3333, 0.1667, 0.1788], ["C", 0.5, 0.5, 0.1788], ["C", 0.6667, 0.8333, 0.1788], ["C", 0.5, 1.0, 0.1788], ["C", 0.6667, 0.3333, 0.1788], ["C", 0.8333, 0.6667, 0.1788], ["C", 0.8333, 0.1667, 0.1788], ["Si", 1.0, 0.5, 0.2202], ["Si", 0.1667, 0.8333, 0.2202], ["Si", 0.0, 0.0, 0.2202], ["Si", 0.1667, 0.3333, 0.2202], ["Si", 0.3333, 0.6667, 0.2202], ["Si", 0.3333, 0.1667, 0.2202], ["Si", 0.5, 0.5, 0.2202], ["Si", 0.6667, 0.8333, 0.2202], ["Si", 0.5, 1.0, 0.2202], ["Si", 0.6667, 0.3333, 0.2202], ["Si", 0.8333, 0.6667, 0.2202], ["Si", 0.8333, 0.1667, 0.2202], ["C", 0.1667, 0.6667, 0.234], ["C", 0.3333, 0.0, 0.234], ["C", 0.1667, 0.1667, 0.234], ["C", 0.3333, 0.5, 0.234], ["C", 0.5, 0.8333, 0.234], ["C", 0.5, 0.3333, 0.234], ["C", 0.6667, 0.6667, 0.234], ["C", 0.8333, 0.0, 0.234], ["C", 0.6667, 0.1667, 0.234], ["C", 0.8333, 0.5, 0.234], ["C", 0.0, 0.8333, 0.234], ["C", 0.0, 0.3333, 0.234], ["H", 0.1667, 0.6667, 0.2574], ["H", 0.3333, 0.0, 0.2574], ["H", 0.1667, 0.1667, 0.2574], ["H", 0.3333, 0.5, 0.2574], ["H", 0.5, 0.8333, 0.2574], ["H", 0.5, 0.3333, 0.2574], ["H", 0.6667, 0.6667, 0.2574], ["H", 0.8333, 0.0, 0.2574], ["H", 0.6667, 0.1667, 0.2574], ["H", 0.8333, 0.5, 0.2574], ["H", 0.0, 0.8333, 0.2574], ["H", 0.0, 0.3333, 0.2574], ["O", 0.5355, 0.4343, 0.8182], ["O", 0.665, 0.8411, 0.9636], ["O", 0.2789, 0.6765, 0.7401], ["O", 0.3145, 0.6705, 0.6336], ["Si", 0.6211, 0.7871, 0.7793], ["O", 0.0015, 0.5321, 0.8593], ["Si", 0.9893, 0.8447, 0.7326], ["In", 0.0699, 0.5273, 0.713], ["O", 0.0153, 0.8867, 0.8186], ["O", 0.6236, 0.455, 0.9158], ["O", 0.5301, 0.0369, 0.9647], ["O", 0.6038, 0.3787, 0.6871], ["O", 0.8355, 0.8943, 0.9183], ["O", 0.6366, 0.2461, 0.8577], ["Si", 0.1748, 0.6024, 0.6549], ["O", 0.3446, 0.389, 0.9174], ["Si", 0.1156, 0.3014, 0.6664], ["Si", 0.7302, 0.3567, 0.6721], ["O", 0.8153, 0.1474, 0.6342], ["O", 0.7226, 0.9653, 0.6823], ["O", 0.3469, 0.9638, 0.916], ["O", 0.2271, 0.9138, 0.7848], ["O", 0.3545, 0.536, 0.8436], ["In", 0.8245, 0.3659, 0.8346], ["Si", 0.8545, 0.1223, 0.784], ["O", 0.8149, 0.2522, 0.7933], ["O", 0.7176, 0.2363, 0.9196], ["Si", 0.8933, 0.8332, 0.8442], ["In", 0.4192, 0.3703, 0.672], ["Si", 0.68, 0.5783, 0.8104], ["O", 0.4832, 0.7394, 0.8009], ["O", 0.011, 0.9383, 0.7626], ["O", 0.3187, 0.015, 0.6826], ["Si", 0.2901, 0.0038, 0.7176], ["O", 0.3418, 0.1558, 0.635], ["O", 0.679, 0.3196, 0.9669], ["Si", 0.7921, 0.1249, 0.6687], ["O", 0.0034, 0.6328, 0.911], ["O", 0.6523, 0.8184, 0.6353], ["In", 0.424, 0.1678, 0.7711], ["Si", 0.97, 0.1476, 0.845], ["O", 0.8152, 0.1648, 0.9658], ["O", 0.1761, 0.4707, 0.6742], ["O", 0.1444, 0.8496, 0.7266], ["O", 0.9901, 0.5056, 0.9636], ["O", 0.7247, 0.9541, 0.7888], ["O", 0.1448, 0.3077, 0.6325], ["O", 0.171, 0.3378, 0.9638], ["In", 0.0776, 0.1639, 0.7258], ["O", 0.5056, 0.1281, 0.8084], ["O", 0.3358, 0.6672, 0.9639], ["O", 0.4306, 0.0098, 0.7336], ["O", 0.7077, 0.714, 0.6832], ["Si", 0.3399, 0.5922, 0.8112], ["O", 0.3036, 0.7144, 0.8945], ["In", 0.1881, 0.5039, 0.8706], ["O", 0.4501, 0.4789, 0.7133], ["Si", 0.3248, 0.8725, 0.8857], ["Si", 0.4766, 0.1351, 0.8428], ["O", 0.4546, 0.9847, 0.8631], ["O", 0.4845, 0.4946, 0.6361], ["O", 0.1108, 0.9576, 0.9221], ["Si", 0.1187, 0.9756, 0.7916], ["O", 0.5688, 0.766, 0.7455], ["O", 0.1658, 0.6954, 0.6812], ["O", 0.1896, 0.8393, 0.9634], ["Si", 0.6256, 0.7968, 0.6703], ["O", 0.8328, 0.6655, 0.9641], ["O", 0.0302, 0.5167, 0.6341], ["O", 0.3498, 0.1641, 0.8518], ["O", 0.6975, 0.3483, 0.6368], ["O", 0.5013, 0.4912, 0.9641], ["O", 0.8743, 0.4666, 0.6896], ["O", 0.9835, 0.9435, 0.7057], ["O", 0.9109, 0.9834, 0.8573], ["O", 0.315, 0.1255, 0.9621], ["O", 0.9067, 0.7282, 0.868], ["O", 0.2037, 0.6186, 0.8121], ["O", 0.4705, 0.9993, 0.6353], ["In", 0.172, 0.7076, 0.7753], ["O", 0.6977, 0.1931, 0.6806], ["In", 0.4633, 0.8441, 0.7199], ["O", 0.9714, 0.1426, 0.8094], ["O", 0.9573, 0.21, 0.6817], ["In", 0.9186, 0.8308, 0.664], ["In", 0.7949, 0.4073, 0.7675], ["O", 0.857, 0.1987, 0.8563], ["Si", 0.6797, 0.1758, 0.9522], ["O", 0.998, 0.5373, 0.7551], ["In", 0.3185, 0.3142, 0.8293], ["Si", 0.9932, 0.0048, 0.9308], ["Si", 0.3292, 0.0043, 0.6478], ["In", 0.6615, 0.5472, 0.7192], ["O", 0.8525, 0.6665, 0.6353], ["O", 0.1301, 0.2769, 0.8541], ["O", 0.5626, 0.665, 0.9184], ["Si", 0.1796, 0.3297, 0.9288], ["O", 0.1837, 0.8657, 0.634], ["O", 0.804, 0.5242, 0.8073], ["O", 0.6705, 0.6619, 0.7805], ["O", 0.1292, 0.4364, 0.9134], ["O", 0.9955, 0.9997, 0.6357], ["O", 0.278, 0.1358, 0.7327], ["Si", 0.2483, 0.9811, 0.9412], ["In", 0.3408, 0.5159, 0.745], ["Si", 0.0208, 0.6789, 0.8767], ["O", 0.1373, 0.3792, 0.7296], ["O", 0.6, 0.3568, 0.7521], ["Si", 0.6659, 0.8316, 0.9281], ["O", 0.1737, 0.823, 0.8687], ["O", 0.9923, 0.0096, 0.9657], ["Si", 0.5125, 0.5001, 0.9286], ["O", 0.3156, 0.4614, 0.7891], ["O", 0.0606, 0.1684, 0.918], ["O", 0.2051, 0.2375, 0.683], ["O", 0.6143, 0.9315, 0.9116], ["O", 0.8618, 0.6819, 0.734], ["In", 0.1747, 0.6327, 0.9365], ["O", 0.9047, 0.1371, 0.751], ["In", 0.8109, 0.504, 0.9366], ["O", 0.2318, 0.1501, 0.7939], ["O", 0.7337, 0.7194, 0.832], ["O", 0.4678, 0.7424, 0.6832], ["In", 0.6781, 0.1022, 0.8849]]}, "definitions": "The barrier for holes is the channel's valence edge less the insulator's, and that for electrons is the insulator's conduction edge less the channel's. By our own rule, the glass's valence edge passes over one filled level for every 20 anions, which in oxides usually puts it 0.2 to 0.7 eV under the highest, and with nitrogen can put it further. Its conduction edge passes over up to as many empty levels that are spread over fewer than ten atoms.", "run_times": ["r²SCAN and HSE06 on the channel's crystal (8 atoms): 8 s on 16 vCPUs (Intel Xeon).", "melt, quench and vibrations of the glass with PET-MAD, 6 runs (112 atoms): 920 to 2,417 s each on 4 vCPUs (AMD EPYC, Intel Xeon).", "r²SCAN relaxation of the glass in the DFT code, 6 runs (112 atoms): 175 to 340 s each on 16 vCPUs (AMD EPYC, Intel Xeon).", "levels of the glass in the DFT code, once with HSE06 and twice with dielectric-dependent PBE0, 6 runs (112 atoms): 229 to 602 s each on 16 vCPUs (AMD EPYC, Intel Xeon).", "melt and quench of the insulator on the channel with PET-MAD, 10 runs (292 atoms): 1,297 to 2,616 s each on 16 vCPUs (AMD EPYC).", "r²SCAN relaxation of the stack in the DFT code, 10 runs (388 atoms): 229 to 1,146 s each on 16 vCPUs (AMD EPYC, Intel Xeon)."]}